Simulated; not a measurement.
{"formula": "Ge", "space_group": "Fd-3m", "property": "surface energy and band edges", "of": {"face": "(1 0 0)", "termination": "2 Ge, with 4 Ge at 0.52 Å beneath it as cut"}, "method": {"name": "r²SCAN on a slab, with HSE06 for the band edges that are marked so", "program": "dft", "known_error": "In our tests on ten faces, ionisation energies were on average 0.4 eV off in HSE06 and 0.8 in r²SCAN, and up to 1.1 and 1.7 too low (MgO), and seven faces' affinities 0.3 and 0.4 eV off on average, and up to 0.9 and 1.2; the surface energy is untested."}, "notes": ["The band edges given are the crystal's own.", "Broken Ge–Ge bonds may be left dangling, and a face that rebonds can have a far lower energy and other band edges.", "The surface stress is rough: in our test on one face of a metal, it went from 0.8 to 1.9 N/m with the mesh and the thickness.", "The cut breaks 6.9 Ge–Ge (2.45 to 2.46 Å) bonds per nm², for the two new faces together.", "The slab is bare and stoichiometric. A learned potential (PET-OMat) chose its cut and starting positions, from which r²SCAN relaxed it, with its middle held. A reconstruction may have been missed."], "caution": "Some of these results are doubtful; see the notes after them.", "structure": {"origin_choice": 2, "cell": {"a": 15.249}, "sites": [["Ge", "8a", 0.125, 0.125, 0.125], ["Ge", "32e", 0.2169, 0.2169, 0.2169], ["Ge", "96g", 0.0674, 0.0674, 0.3704]], "relaxed_in": "r²SCAN", "starting_structure": "a calculated one from the Materials Project", "slab": {"atoms": 102, "thickness_A": 22.9, "surface_cell": {"a": 10.78, "b": 10.78, "gamma": 90.0}}}, "values": {"surface_energy_J_per_m2": 0.97, "ionisation_energy_eV": 5.5, "electron_affinity_eV": 4.44, "ionisation_energy_hse06_eV": 5.65, "electron_affinity_hse06_eV": 4.23, "work_function_eV": 5.05, "gap_at_face_eV": 0.0, "tensile_surface_stress_averaged_over_directions_N_per_m": -0.6, "outer_atoms_move_out_from_slab_middle_A": {"Ge": -0.54}}, "measured": ["Measured on Ge (diamond structure, Fd-3m): electron affinity 4 eV (298 K).", "Measured on Ge (cubic, Fd-3m): electron affinity 4.13 eV.", "Measured on Ge (phase not stated): ionisation energy 4.8 eV (photothreshold).", "Measured on Ge (phase not stated): surface energy 0.76 J/m² (single crystal, (111) face, 1209 K).", "Measured on Ge (diamond, Fd-3m): work function 5 eV.", "Measured on Ge (diamond, Fd-3m): work function 4.8 eV.", "Measured on Ge (diamond, Fd-3m): work function 4.56 eV (293 K, photoelectric)."], "ground_state": {"method": "r²SCAN", "program": "dft", "energy_above_hull_meV_per_atom": 45, "magnetic_order": "none"}, "notes_on_the_results": {"notes": ["The face has states of its own at the Fermi level. Moments or a larger reconstruction could open a gap and lower the energy.", "HSE06 was run on a mesh that is coarse for a slab with no gap, so its band edges are less sure.", "The remaining notes are on the crystal's structure and ground state.", "Another structure of this formula, a measured one (COD 9011999) in space group Fd-3m too but with its atoms arranged differently, lies 44 meV per atom below the crystal.", "At its size, the gap in r²SCAN is typically 20 to 40% too narrow, by our tests, and can be under half the real one."]}, "run_times": {"this_property": ["The learned potential PET-OMat, first guess at the structure, which DFT may not use (34 atoms): 9 s on 4 vCPUs (Intel Xeon).", "The learned potential PET-OMat, screening and relaxations of candidate slabs, 4 runs: from 57 s (at most 128 atoms, 1 face) to 4.3 min (at most 128 atoms, 5 faces) on 16 vCPUs, summing to 9.0 min.", "r²SCAN relaxation in a fixed cell, 7 runs (cell with vacuum): from 36 s (68 atoms, 4 k-points, 6 steps) to 3.8 min (102 atoms, 16 k-points, 5 steps) on 16 vCPUs (AMD EPYC), summing to 13 min.", "r²SCAN single point, 10 runs: from 17 s (68 atoms, 4 k-points, cell with vacuum) to 4.3 min (102 atoms, 36 k-points, cell with vacuum) on 16 vCPUs (AMD EPYC), summing to 13 min.", "r²SCAN single point, 2 runs (34 atoms): 57 s (36 k-points) and 89 s (42 k-points) on 4 vCPUs (AMD EPYC).", "r²SCAN single point with band energies, 2 runs (102 atoms, cell with vacuum): 94 s (9 k-points, bands at 6 k-points) and 2.8 min (6 k-points, bands at 12 k-points) on 16 vCPUs (AMD EPYC).", "r²SCAN single point with band energies, 2 runs (34 atoms, bands at 1 k-point): 14 s (16 k-points) and 16 s (2×2×2 k-mesh) on 4 vCPUs (AMD EPYC).", "HSE06 single point with band energies (34 atoms, 16 k-points, bands at 1 k-point): 56 s on 32 vCPUs (AMD EPYC).", "HSE06 single point, 3 runs (68 atoms, 4 k-points, cell with vacuum): 53 min to 2.4 h each on 32 vCPUs, summing to 5.2 h.", "Together these used 176 vCPU-hours.", "These runs were for 3 cuts of its faces together."]}}